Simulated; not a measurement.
{"title": "A matched pair for the selective deposition of Ru: RuCp₂, with no inhibitor, on Ru(0001) and on bare Al₂O₃", "precursor": "RuCp₂ [bis(cyclopentadienyl)ruthenium]", "co-reactant": "H₂ [hydrogen]", "series": ["Selective deposition: each precursor, with no inhibitor, on two surfaces. The first is bare Ru(0001), and the second is bare amorphous Al₂O₃", "Selective deposition: RuCp₂ [bis(cyclopentadienyl)ruthenium], with no inhibitor, on two surfaces. The first is bare Ru(0001), and the second is each member in turn"], "method": "Plane-wave PAW DFT, on periodic slabs. Learned potentials quenched any glass and proposed the poses and paths, and r²SCAN+rVV10 refined the lowest, so it gives the structures, bond lengths and charges. The other functionals' energies are single points on those structures, with hybrids only where the slab has a gap. A lower pose or path may exist, and only a few sorts of first reaction were searched.", "known_errors": "Such calculations failed our test of whether they predict a measured selectivity. A kinetic rule, which we fixed beforehand, turned their energies into a call of growth on one surface, on the other, or with no selectivity. It was right for 22 of 50 published cases (44%), where always saying “no selectivity” is right for 25. Of the 25 selective cases it got 6 and had 3 backwards, and it called 9 of the other 25 selective. Where all the functionals agreed it was right for 19 of 38. On 24 further cases it got 11, as does that same guess. This tests the slabs, the energies and that rule together, and says nothing of any one energy's accuracy. The simpler comparisons of rates that are given here weren't tested themselves, and neither they nor the methods' agreement should be read as a forecast of whether or where a film grows. Each surface is one small, ideal patch, which is taken to stay as it is. A rate is that of the most reactive site that was found, however scarce, so a face with few such sites can seem as reactive as one with many. Steps, grain boundaries, dirt, later reactions, the precursor's decomposition in the gas and the growth of nuclei are left out, so a ratio of first steps' rates isn't a film's selectivity. This method's transition states missed our check against measurements: r²SCAN+rVV10 put 18 of 19, mostly of small molecules on silicon and metals, lower against the gas than experiments do, and was off by 0.38 eV on average (76% of their mean size, or 3.7 decades in a rate at 250 °C), and rev-vdW-DF2 by 0.30 eV (59%). A second check judged r²SCAN+rVV10's mean errors by pass marks that we fixed beforehand. Its measurements are mostly of small molecules, and its desorptions mostly of weakly bound ones, near 200 K. The 55 free-energy barriers to desorption from metals were 22% off, mostly too high, which passes, but is no better than guessing one value for all (rev-vdW-DF2 was 30% off, mostly too low, and misses). Without Au and Ag r²SCAN+rVV10's error is 32%, which would miss. The 31 on bare oxides and graphite were 18% off, which passes (rev-vdW-DF2 was 29% off, and misses). The 20 prefactors of desorption were 1.5 decades off, mostly too high, which only just passes, but is no better than guessing one value for all. The 16 free-energy barriers to a first reaction on metals were 26% off, mostly too low, which misses (rev-vdW-DF2 was 26% off, mostly too low, and misses). The 14 free-energy barriers to a layer's decomposition on metals were 51% off, mostly too high, which misses, and is no better than guessing one value for all (rev-vdW-DF2 was 50% off, and misses). The worst was four times too high, in a perfect layer that left its fragments no free site, and 3 more layers gave no value. The 10 chances that a precursor reacts at a collision were 4.2 decades off, too high in 8, which misses, and is no better than guessing one value for all (rev-vdW-DF2 was 4.0 decades off, too high in 8, and misses). About half of those references are our estimates from the dose that saturates a face, whereas the calculation is for its best site. The 12 chances that H₂ or CH₄ reacts at a collision with a metal were 1.6 decades off, too high in 12, which passes (rev-vdW-DF2 was 1.0 decades off, too high in 10, and passes). The 43 full layers' densities were 27% off, which misses. On metals the outcome was right for 42 of 43 molecules that react on heating, and 18 of 27 that leave whole, which misses. Another 5 of its slowest cases hadn't ended. No rate was checked for a precursor of Mo, Ru or Hf, on a native oxide, or for any precursor on a layer. ", "definitions": "Energies are electronic ones, in eV, with no zero-point term. A binding energy, a top and a reaction energy count from the surface and the molecule apart, and are negative where they lie lower. A reaction's top is its highest saddle, or what stands in for one, and its products may lie higher still. Its barrier is that top above the whole molecule's bound state, as it's given. No barrier was searched between that state and the gas or a path's start, so the desorption barrier is taken as the binding's size. A reaction's values are those of the site where its path was followed, and its product may lie lower at another. A table of the fastest reaction's rates takes each method's own fastest at each temperature. A star marks what is bound to the surface, and ·H a molecule or ligand that has taken up a hydrogen.", "rates": {"about": "Rates are by transition-state theory, from each named method's energies on r²SCAN+rVV10's structures, with a value for each temperature. The spread is the range of the methods' logarithms. rev-vdW-DF2 and optB88-vdW are close kin, so their agreement shows little. Gases are ideal, with their translation, rigid rotation, symmetry number and spin. Calculated vibrations are r²SCAN+rVV10's harmonic ones, of the whole molecule and of the surface's light atoms that it engages. A small imaginary one counts as real, and any under 50 cm⁻¹ is raised to that. Every site is taken to cover 0.2 nm², to match the calculated one, to ignore its neighbours and to trap each molecule that strikes it while it's empty. Desorption follows from that by detailed balance. “At once” marks a constant over kT/h, about 10¹³ s⁻¹, where this theory fails and no spread is given. A reaction's rate is how fast an unreacted site is converted for good, if that were its only reaction. A product can fall back until its by-product leaves, or until a further step uses it up, which is assumed to take a second. Only the time that a site spends unreacted is counted, so a rate can exceed that step's. An H atom that splits off an arriving molecule on a metal is assumed not to return. The rate includes the wait for a molecule, so it can't exceed the collisions, and methods that all reach that limit may still differ on the barrier. Tunnelling, other conformers and a weakly bound molecule's free gliding are left out, so the spread isn't the whole error. These are single steps on an ideal face, and not rates of growth.", "celsius": [150, 250, 350], "pressures_Pa": {"precursor": 10, "co-reactant": 100}}, "surfaces": {"Ru(0001)": {"is": "bare Ru(0001)", "work_function_eV": {"r²SCAN+rVV10": 5.15}}, "bare Al₂O₃": {"is": "bare amorphous Al₂O₃", "note": "This is one patch of 1.1 nm² of one glass, whose sites differ from each other and from other patches'.", "slab's_band_edges_from_the_vacuum_eV": {"r²SCAN+rVV10": {"highest_filled": -7.2, "lowest_empty": -2.87}, "HSE06-D3(BJ)": {"highest_filled": -8.03, "lowest_empty": -2.64}}}}, "precursor_on_the_clean_surfaces": {"Ru(0001)": {"cell": "1.01 nm², 64 atoms before the gas, 3×3 k-points and 510 eV", "doubts": ["Some of these results are doubtful; see the notes after them."], "whole_molecule": {"held_by": "3 bonds between its Ru and the face's Ru and 6 bonds between its C and the face's Ru", "shortest_distances_Å": {"its Ru to the face's Ru": 2.47, "its C to the face's Ru": 2.13}, "its_most_stretched_bond": "Ru–C, by 111%", "bader_charge_of_the_bound_molecule_e": -0.47, "binding_energy_eV": {"r²SCAN+rVV10": -2.71, "rev-vdW-DF2": -2.33, "optB88-vdW": -2.21, "spread": "0.50 eV (18%)"}, "vibrations": "calculated"}, "fastest_reaction_by_r²SCAN+rVV10_at_250_C": {"equation": "RuCp₂ → C₁₀H₉Ru* + H*, by C–H scission", "doubts": ["Some of these results are doubtful; see the notes after them."], "sort": "scission of one of its C–H bonds", "lengths_at_its_top_Å": {"C–H, parting": 1.55}, "bader_charge_of_the_gas's_atoms_at_its_end_e": -0.76, "vibrations": "calculated", "log10_prefactor_per_second_at_250_C": 12.5, "notes_on_the_results": {"doubts": ["By r²SCAN+rVV10 at 250 °C its H could return within a second, so its rate holds only if that H is carried off."]}}, "log10_rate_of_the_fastest_reaction_per_site_per_second": {"r²SCAN+rVV10": [4.2, 4.2, 4.1], "rev-vdW-DF2": [4.2, 4.2, 4.1], "optB88-vdW": [4.2, 4.2, 4.1], "spread": [0.0, 0.0, 0.0]}, "notes_on_the_results": {"doubts": ["The bound molecule comes within 2.9 Å of its periodic image, so its energy includes that contact.", "The bound molecule has a bond far longer than in the gas (Ru–C, by 111%), so it's only loosely called whole. Its binding, and the barriers that count from it, are those of a molecule that has already opened or partly come apart."]}}, "bare Al₂O₃": {"cell": "1.11 nm², 99 atoms before the gas, 1×1 k-points and 540 eV", "doubts": ["Some of these results are doubtful; see the notes after them."], "whole_molecule": {"held_by": "1 bond between its C and the face's Al", "shortest_distances_Å": {"its C to the face's Al": 2.51}, "bader_charge_of_the_bound_molecule_e": 0.1, "binding_energy_eV": {"r²SCAN+rVV10": -1.21, "rev-vdW-DF2": -1.17, "optB88-vdW": -1.38, "HSE06-D3(BJ)": -1.28, "ωB97M-V": -1.3, "spread": "0.21 eV (17%)"}, "vibrations": "calculated", "desorption": {"log10_prefactor_per_second_at_250_C": 17.2, "log10_rate_constant_per_second": {"r²SCAN+rVV10": [4.3, 6.8, 8.5], "rev-vdW-DF2": [4.8, 7.2, 8.8], "optB88-vdW": [2.3, 5.2, 7.1], "HSE06-D3(BJ)": [3.5, 6.1, 7.9], "ωB97M-V": [3.2, 5.9, 7.7], "spread": [2.5, 2.0, 1.7]}}}, "fastest_reaction_by_r²SCAN+rVV10_at_250_C": {"equation": "RuCp₂ → Ru(C₅H₅)* + C₅H₅*", "doubts": ["Its top is the highest structure on the lowest way through all that DFT's search calculated, and may be no true saddle.", "Some of these results are doubtful; see the notes after them."], "sort": "scission of its Ru–C₅H₅ bond", "lengths_at_its_top_Å": {"Ru–C, parting": 3.33, "Ru–O, forming": 2.64, "C–Al, forming": 2.13}, "bader_charge_of_the_gas's_atoms_at_its_end_e": -0.12, "vibrations": "calculated", "log10_prefactor_per_second_at_250_C": 13.3, "notes_on_the_results": {"doubts": ["An approximate top stands in for its transition state, so its rate is rough. By r²SCAN+rVV10 at 250 °C its product mostly falls back, so its rate rests on the assumed further step, and would be higher if that is quicker."]}}, "log10_rate_of_the_fastest_reaction_per_site_per_second": {"r²SCAN+rVV10": [-17.5, -16.3, -15.7], "rev-vdW-DF2": [-20.4, -18.9, -17.9], "optB88-vdW": [-18.3, -15.8, -15.2], "HSE06-D3(BJ)": [-16.7, -15.3, -14.8], "ωB97M-V": [-17.6, -15.8, -15.3], "spread": [3.7, 3.6, 3.1]}, "notes_on_the_results": {"doubts": ["The face has rearranged under the bound molecule, in that 1 of its Al–O bonds parted. The binding includes that, and no barrier to it was searched for."]}}}, "co_reactant_on_the_clean_surface": {"Ru(0001)": {"cell": "1.01 nm², 64 atoms before the gas, 3×3 k-points and 510 eV", "doubts": ["Some of these results are doubtful; see the notes after them."], "whole_molecule": {"held_by": "2 bonds between its H and the face's Ru", "shortest_distances_Å": {"its H to the face's Ru": 1.7}, "its_most_stretched_bond": "H–H, by 28%", "bader_charge_of_the_bound_molecule_e": -0.07, "binding_energy_eV": {"r²SCAN+rVV10": -0.68, "rev-vdW-DF2": -0.51, "optB88-vdW": -0.43, "spread": "0.25 eV (37%)"}, "vibrations": "calculated", "desorption": {"log10_prefactor_per_second_at_250_C": 14.7, "log10_rate_constant_per_second": {"r²SCAN+rVV10": [7.1, 8.5, 9.5], "rev-vdW-DF2": [9.1, 10.2, 10.9], "optB88-vdW": [10.1, 11.0, 11.6], "spread": [3.0, 2.5, 2.1]}}}, "fastest_reaction_by_r²SCAN+rVV10_at_250_C": {"equation": "H₂ → H* + H*", "doubts": ["Some of these results are doubtful; see the notes after them."], "sort": "scission of its H–H bond", "lengths_at_its_top_Å": {"H–H, parting": 1.17}, "bader_charge_of_the_gas's_atoms_at_its_end_e": -0.56, "barrier_eV": {"r²SCAN+rVV10": 0.02, "rev-vdW-DF2": 0.03, "optB88-vdW": 0.04, "spread": "0.02 eV"}, "top_eV": {"r²SCAN+rVV10": -0.66, "rev-vdW-DF2": -0.48, "optB88-vdW": -0.38, "spread": "0.28 eV (42%)"}, "reaction_energy_eV": {"r²SCAN+rVV10": -1.38, "rev-vdW-DF2": -1.17, "optB88-vdW": -1.04, "spread": "0.34 eV (25%)"}, "vibrations": "calculated", "notes_on_the_results": {"doubts": ["By r²SCAN+rVV10 at 250 °C its H could return within a second, so its rate holds only if that H is carried off."]}}, "log10_rate_of_the_fastest_reaction_per_site_per_second": {"r²SCAN+rVV10": [6.3, 6.2, 6.2], "rev-vdW-DF2": [6.3, 6.2, 6.2], "optB88-vdW": [6.3, 6.2, 6.2], "spread": [0.0, 0.0, 0.0]}, "notes_on_the_results": {"doubts": ["The bound molecule has a bond far longer than in the gas (H–H, by 28%), so it's only loosely called whole."]}}}, "comparison": {"about": "These are calculated steps on ideal slabs, and no forecast of whether or where a film grows, even where the methods agree. A rule that we built on such steps called 22 of 50 published cases of selective deposition rightly (44%), where always saying “no selectivity” gets 25. What follows comes from the same states as the rates above. The precursor's uptake is how often an empty site gains it for at least a second. Where the bound molecule stays that long, every collision is assumed to count, less any that a calculated saddle before that state turns back. Otherwise it's the collisions times the chance of its likeliest reaction that leaves its central atom there. It has a range where a product can fall back or carry that atom off, or where the whole molecule, if it ignored its neighbours, would fill most sites but leaves within a second, as the further step that uses that state up takes a second or no time. Where r²SCAN+rVV10 has a by-product leave within that second, its calculated exit is the further step, and gives no range.", "log10_of_the_precursor's_uptake_on_Ru(0001)_over_that_on_bare Al₂O₃": {"r²SCAN+rVV10": ["18.1 to 21.4", "15.4 to 20.5", "13.5 to 19.9"], "rev-vdW-DF2": ["19.7 to 24.6", "16.7 to 23.1", "14.6 to 22.0"], "optB88-vdW": ["0.0 to 20.6", "13.3 to 19.9", "11.8 to 19.4"], "spread": [19.7, 3.4, 2.8]}, "at_250_C": "By r²SCAN+rVV10, on Ru(0001) the precursor binds by 2.7 eV and stays, and is assumed to be taken up at every collision, which is an upper limit, as any barrier on its way in is left out. On Ru(0001) its bound state already has a bond far longer than in the gas, and so is partly reacted. On bare Al₂O₃ the precursor is taken up by reacting (RuCp₂ → Ru(C₅H₅)* + C₅H₅*), at under 10^-10 s⁻¹. On bare Al₂O₃ the top is approximate, so the rate is rough. Its calculated uptake is at least tenfold faster on Ru(0001) by all 3 methods."}}